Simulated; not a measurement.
{"formula": "C5H10N7NaO2", "space_group": "P-1", "property": "orbital make-up of the electronic states", "method": {"name": "r²SCAN+rVV10, with Löwdin's projections of the states", "program": "our DFT code", "known_error": "In our tests on 61 crystals, our DFT code and VASP agreed within 0.05 eV on a centre and 1 point on a share nine times in ten, but another choice of orbitals often changes a share by 10 to 60% of itself, and typically moves a centre by 0.1 eV, or by 0.3 for an early metal's d and 0.7 for a metal's p."}, "notes": ["Our DFT code projects the states on free atoms' orbitals, made orthogonal by Löwdin's method, and our own script averages over energy, so counts and shares are approximate.", "A shell's centre is the mean energy of the middle 80% of its filled states, over all its element's atoms, and its marks are the means around their 10% and 90% points. Its count includes its share of the bonds, so a formally empty shell has one too.", "What a shell has below the lowest energy that is counted, as in the 2s bands of N, O and F, is left out, so its count can be short.", "Energies are from the valence-band top, and states are counted down to −12 eV. A shell may have gaps between its marks, so its centre is a mean and needn't be a level. Weight in a distant band can pull a mark far out, and the centre too.", "The shares of the highest filled and the lowest empty state are means over any states that are degenerate with them. Those within 0.3 eV can differ, since a flatter band nearby can outweigh that state.", "The rest of the states lies in shells that aren't named, such as most elements' outer s, or in no orbital, as between the atoms. Most metals' empty p shells aren't projected on, so their neighbours' counts and shares take in part of that weight.", "The remaining notes are on the crystal's structure and ground state.", "The gap in r²SCAN+rVV10 is typically 20 to 30% too narrow, by our tests."], "structure": {"cell": {"a": 6.919, "b": 8.124, "c": 8.423, "alpha": 92.73, "beta": 91.83, "gamma": 106.25}, "sites": [["Na", "2i", 0.1352, 0.0807, 0.1683], ["C", "2i", 0.1984, 0.5624, 0.6797], ["C", "2i", 0.2136, 0.3475, 0.8823], ["C", "2i", 0.25, 0.5137, 0.0864], ["C", "2i", 0.3953, 0.7599, 0.484], ["C", "2i", 0.4031, 0.676, 0.6363], ["O", "2i", 0.108, 0.1899, 0.4185], ["O", "2i", 0.2013, 0.9516, 0.9245], ["N", "2i", 0.2122, 0.5029, 0.8383], ["N", "2i", 0.2363, 0.6122, 0.9685], ["N", "2i", 0.2369, 0.349, 0.0395], ["N", "2i", 0.2374, 0.8051, 0.4249], ["N", "2i", 0.3004, 0.8854, 0.2929], ["N", "2i", 0.4477, 0.1908, 0.6083], ["N", "2i", 0.4881, 0.8877, 0.2735], ["H", "2i", -0.0154, 0.1799, 0.4772], ["H", "2i", 0.0851, 0.6326, 0.6789], ["H", "2i", 0.1466, 0.4491, 0.5979], ["H", "2i", 0.2094, 0.1768, 0.4972], ["H", "2i", 0.2009, 0.2409, 0.7975], ["H", "2i", 0.2182, 0.8393, 0.9482], ["H", "2i", 0.2679, 0.5618, 0.2092], ["H", "2i", 0.32, 1.0073, 0.8649], ["H", "2i", 0.4585, 0.776, 0.7319], ["H", "2i", 0.5122, 0.6014, 0.63]], "relaxed_in": "r²SCAN+rVV10", "starting_structure": "a measured one from the Crystallography Open Database"}, "values": {"filled_shells": {"C 2p": {"electrons_per_atom": 2.7, "centre_eV": -4.69, "lower_mark_eV": -9.3, "upper_mark_eV": -0.6}, "O 2p": {"electrons_per_atom": 5.1, "centre_eV": -2.77, "lower_mark_eV": -6.5, "upper_mark_eV": -0.4}, "N 2p": {"electrons_per_atom": 3.4, "centre_eV": -3.28, "lower_mark_eV": -9.3, "upper_mark_eV": -0.4}, "H 1s": {"electrons_per_atom": 0.6, "centre_eV": -5.36, "lower_mark_eV": -9.2, "upper_mark_eV": -2.5}}, "shares_within_0.3_eV_of_the_valence_band_top_percent": {"N 2p": 47, "C 2p": 30, "O 2p": 18, "H 1s": 3, "the rest": 2}, "shares_within_0.3_eV_of_the_conduction_band_bottom_percent": {"N 2p": 61, "C 2p": 29, "H 1s": 2, "the rest": 7}, "shares_of_the_highest_filled_state_percent": {"C 2p": 47, "N 2p": 47, "H 1s": 3, "O 2p": 2, "the rest": 1}, "shares_of_the_lowest_empty_state_percent": {"N 2p": 51, "C 2p": 41, "H 1s": 2, "the rest": 7}}, "ground_state": {"method": "r²SCAN+rVV10", "program": "our DFT code", "energy_above_hull_meV_per_atom": 188, "magnetic_order": "none"}, "notes_on_the_results": {"notes": ["The remaining notes are on the crystal's structure and ground state.", "Its volume ends 5% smaller than in the measured structure from which it began. The calculation leaves out thermal and zero-point expansion."]}, "run_times": {"this_property": ["Our DFT code, r²SCAN+rVV10 single point with density of states (50 atoms, 48 k-points, 441-point k-mesh for the density of states): 95 s on 16 vCPUs (AMD EPYC)."]}}